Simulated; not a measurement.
{"formula": "BaCuBr3", "space_group": "P2_1/c", "property": "refractive index and optical absorption", "method": {"name": "r²SCAN+rVV10 by independent particles, moved to HSE06's gap, without excitons, local fields, phonons or spin–orbit coupling", "program": "dft", "known_error": "In our tests on 54 crystals with direct gaps over 1.2 eV, it missed the refractive index measured below the gap by 3% on average, while Abbe numbers were about a quarter too high, and absorption near the edge was often only half the measured."}, "notes": ["The onsets rest on HSE06's gap, which is too narrow in such halides, and leave out excitons, which lower a real edge and so take back part of that error. In our tests on five, that gap lay from 1.5 eV under the measured edge of absorption to 0.3 above it.", "The remaining notes are on the crystal's structure and ground state.", "r²SCAN binds monovalent Cu in halides too weakly against divalent Cu and the metal, by 0.3 to 0.5 eV for each Cu atom in our tests against measurement. So it makes the real CuCl, CuBr and CuI unstable, and halides with less Cu too stable.", "r²SCAN+rVV10 puts Cu's and Ag's filled d levels too high, so such a compound's gap is typically 1 to 2 eV too narrow, and can close."], "values": {"refractive_index_at_long_wavelengths": 1.91, "electronic_permittivity": 3.65, "refractive_index_at_589_nm": 1.95, "refractive_index_at_589_nm_by_polarisation": {"along a": 1.93, "along b": 1.96, "perpendicular to the ab plane": 1.97}, "birefringence_at_long_wavelengths": 0.036, "birefringence_at_589_nm": 0.04, "abbe_number": 30, "onset_of_direct_absorption_at_1_per_μm_eV": 4.41, "onset_above_band_gap_eV": 0.28, "onset_of_direct_absorption_at_10_per_μm_eV": 5.03, "direct_absorption_at_589_nm_per_μm": 0, "efficiency_of_an_ideal_solar_cell_0.5_μm_thick_by_direct_absorption_percent": 0.0}, "structure": {"cell": {"a": 6.65, "b": 9.135, "c": 11.766, "beta": 124.46}, "sites": [["Ba", "4e", 0.1816, 0.1139, 0.2572], ["Cu", "4e", 0.0926, 0.6224, 0.0241], ["Br", "4e", 0.0922, 0.1642, 0.9512], ["Br", "4e", 0.3279, 0.6919, 0.9361], ["Br", "4e", 0.3085, 0.0303, 0.7233]], "relaxed_in": "r²SCAN+rVV10", "starting_structure": "a calculated one from the Alexandria database"}, "ground_state": {"method": "r²SCAN+rVV10", "program": "dft", "energy_above_hull_meV_per_atom": 23, "magnetic_order": "none"}, "notes_on_the_results": {"notes": ["Every transition is moved up by 1.28 eV, which makes the least direct gap 4.13 eV, as in HSE06. That is also its band gap.", "The transition across r²SCAN+rVV10's least direct gap, at Γ, is forbidden or nearly so: its Kane energy 2|p|²/m is under 0.01 eV. The first transition at that point whose mean Kane energy is 1 eV or more lies 0.26 eV higher.", "The polarisations' onsets lie close together: their spread, from where one reaches 1 per μm to where all do, is 0.06 eV.", "Up to 11 eV, the mean ε₂, smoothed by 0.1 eV, has a peak of 7.4 at 8.7 eV."]}, "run_times": {"this_property": ["HSE06 single point (20 atoms, 16 k-points): 18 s on 32 vCPUs (AMD EPYC).", "r²SCAN+rVV10 single point with independent-particle optics (20 atoms, 36 k-points, 224 bands, k·p interpolation between the k-points): 32 s on 16 vCPUs (AMD EPYC).", "r²SCAN+rVV10 single point with independent-particle optics (20 atoms, 36 k-points, 1 k-point for the optics, 64 empty bands): 14 s on 16 vCPUs (AMD EPYC).", "Together these used 22 vCPU-minutes."]}}